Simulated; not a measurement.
{"formula": "CdC6O4Cl2·3H2O", "space_group": "C2/c", "property": "refractive index and optical absorption", "method": {"name": "r²SCAN+rVV10 by independent particles, moved to HSE06's gap, without excitons, local fields, phonons or spin–orbit coupling", "program": "dft", "known_error": "In our tests on 54 crystals with direct gaps over 1.2 eV, it missed the refractive index measured below the gap by 3% on average, while Abbe numbers were about a quarter too high, and absorption near the edge was often only half the measured."}, "notes": ["Local fields would lower the index and the absorption most for light polarised perpendicular to its chains.", "The onsets share the error of HSE06's gap. In our tests on 150 semiconductors to which it gave 1 to 4 eV, HSE06 missed the measured gap by 0.3 eV on average, and was up to about 1 eV too narrow in ionic ones.", "Coordinates of k are in the reciprocal axes of the conventional cell.", "The remaining notes are on the crystal's structure and ground state.", "The gap of an oxide of Zn, Cd, In or tetravalent Sn in r²SCAN+rVV10 is often half the real one."], "structure": {"cell": {"a": 4.727, "b": 14.462, "c": 14.026, "beta": 91.37}, "sites": [["Cd", "4e", 0, 0.1089, 0.25], ["H", "8f", 0.1015, 0.4981, 0.8552], ["H", "8f", 0.1243, 0.2004, 0.7896], ["H", "8f", 0.184, 0.0706, 0.6929], ["C", "8f", 0.0369, 0.3197, 0.4813], ["C", "8f", 0.0624, 0.2462, 0.4178], ["C", "8f", 0.2006, 0.325, 0.5655], ["O", "4e", 0, 0.8385, 0.25], ["O", "8f", 0.0995, 0.2331, 0.1533], ["O", "8f", 0.1644, 0.3837, 0.6298], ["O", "8f", 0.2155, -0.0065, 0.173], ["Cl", "8f", 0.2239, 0.4014, 0.0405]], "relaxed_in": "r²SCAN+rVV10", "starting_structure": "a calculated one from the Materials Cloud three-dimensional crystals database, as copied in the data set Massive Atomic Diversity"}, "values": {"refractive_index_at_long_wavelengths": 1.87, "electronic_permittivity": 3.5, "refractive_index_at_589_nm": 2.03, "refractive_index_at_589_nm_by_polarisation": {"at 23° from a": 1.77, "along b": 1.97, "at 25° from c": 2.32}, "birefringence_at_long_wavelengths": 0.399, "birefringence_at_589_nm": 0.559, "abbe_number": null, "onset_of_direct_absorption_at_1_per_μm_eV": 2.27, "onset_above_band_gap_eV": 0.15, "onset_of_direct_absorption_at_10_per_μm_eV": 3.04, "direct_absorption_at_589_nm_per_μm": 0, "efficiency_of_an_ideal_solar_cell_0.5_μm_thick_by_direct_absorption_percent": 11.8}, "ground_state": {"method": "r²SCAN+rVV10", "program": "dft", "energy_above_hull_meV_per_atom": 218, "magnetic_order": "none"}, "notes_on_the_results": {"notes": ["Every transition is moved up by 0.76 eV, which makes the least direct gap 2.25 eV, as in HSE06. The band gap in HSE06 is 2.11 eV, and without phonons nothing is absorbed between the two.", "The transition across r²SCAN+rVV10's least direct gap, at a point near k = (0.33, 1, −0.17), is weak: its Kane energy 2|p|²/m is 0.02 eV, as a mean over polarisations. No transition at that point up to 3.0 eV higher has a mean Kane energy of 1 eV.", "The polarisations' onsets lie close together: their spread, from where one reaches 1 per μm to where all do, is 0.04 eV.", "Up to 9 eV, the mean ε₂, smoothed by 0.1 eV, has peaks of 0.67 at 2.4 eV, 4.9 at 3.4 eV and 4.5 at 5.8 eV.", "The mean index doesn't rise from 656 nm to 486, where it is 1.98 and 1.96, so it has no Abbe number.", "Sunlight (AM1.5G) offers 12.2 mA/cm² above the band gap of 2.11 eV, of which a film 500 nm thick on a mirror, with no reflection at its front, absorbs 7.1 by direct transitions. With only the radiative loss of a perfect absorber with that gap, a film's efficiency would be 11.8%."]}, "run_times": {"this_property": ["HSE06 single point with band energies (44 atoms, 45 k-points, bands at 7 k-points): 46 s on 32 vCPUs (AMD EPYC).", "r²SCAN+rVV10 single point with independent-particle optics (44 atoms, 40 k-points, 20-point k-mesh for the optics, 218 bands, k·p interpolation between the k-points): 39 s on 16 vCPUs (AMD EPYC).", "r²SCAN+rVV10 single point with independent-particle optics (44 atoms, 40 k-points, 1 k-point for the optics, 54 empty bands): 24 s on 16 vCPUs (AMD EPYC).", "Together these used 41 vCPU-minutes."]}}